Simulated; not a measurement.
{"formula": "La2Pd3AuSn2", "space_group": "P3m1", "property": "plasma frequency and Fermi velocity", "method": {"name": "r²SCAN", "program": "The DFT code and BoltzTraP2 26.3.1", "known_error": "In our tests on 28 metals, its plasma frequencies missed the measured ones by 13% in the median and were mostly too high, most of all in the magnets Fe and FeSn, at 1.7 and 2.6 times the measured."}, "notes": ["BoltzTraP2 interpolated the bands from 396 irreducible k-points. The sums over the Fermi surface are at 300 K, without spin–orbit coupling. The plasma frequency is Drude's, unscreened. All electrons are taken to have one mean free path λ, which isn't calculated. Correlations that make electrons heavier are left out."], "structure": {"cell": {"a": 4.704, "c": 9.442}, "sites": [["La", "1a", 0, 0, 0], ["La", "1b", "1/3", "2/3", 0.4977], ["Pd", "1a", 0, 0, 0.3142], ["Pd", "1a", 0, 0, 0.6719], ["Pd", "1b", "1/3", "2/3", 0.1729], ["Au", "1b", "1/3", "2/3", 0.843], ["Sn", "1c", "2/3", "1/3", 0.255], ["Sn", "1c", "2/3", "1/3", 0.7223]], "relaxed_in": "r²SCAN", "starting_structure": "a calculated one from the Open Quantum Materials Database"}, "values": {"plasma_frequency_eV": 4.06, "rms_fermi_velocity_1e5_m_per_s": 4.94, "resistivity_times_mean_free_path_1e-16_ohm_m2": 17.0, "lowest_plasma_frequency_eV": 2.79, "highest_plasma_frequency_eV": 4.56, "resistivity_times_mean_free_path_along_best_axis_1e-16_ohm_m2": 14.4, "resistivity_times_mean_free_path_along_worst_axis_1e-16_ohm_m2": 26.3}, "ground_state": {"method": "r²SCAN", "program": "dft", "energy_above_hull_meV_per_atom": 44, "magnetic_order": "none"}, "notes_on_the_results": {"notes": ["The plasma frequency is 4.56 eV in the ab plane and 2.79 along c, with a root mean square of 4.06. On their own k-mesh, these sums have 0.58 states per eV and atom at the Fermi level.", "The resistivity times λ is 14.4 × 10⁻¹⁶ Ω m² in the ab plane and 26.3 along c, with a harmonic mean of 17.0."]}, "run_times": {"this_property": ["r²SCAN single point with band energies (8 atoms, 375 k-points, bands at 58 k-points): 33 s on 4 vCPUs (AMD EPYC).", "r²SCAN single point with band energies, 4 runs (8 atoms, 375 k-points): from 12 s (bands at 136 k-points) to 30 s (bands at 396 k-points) on 16 vCPUs (AMD EPYC), summing to 94 s.", "BoltzTraP2, band interpolation and Boltzmann transport, 3 runs (8 atoms, 6 bands): from 6 s (58 irreducible k-points) to 7 s (396 irreducible k-points) on 4 vCPUs (AMD EPYC), summing to 20 s.", "Together these used 29 vCPU-minutes."]}}